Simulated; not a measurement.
{"formula": "CdGaBO4", "space_group": "I-4", "property": "spin–orbit splittings at the band edges", "method": {"name": "r²SCAN with spin–orbit coupling", "program": "dft", "known_error": "In our tests on 11 semiconductors with no atom heavier than tellurium, r²SCAN's split-off energies were typically 5% under the measured ones (in Carrier and Wei, arXiv:cond-mat/0403409), while its gaps are usually too narrow, and its spin splittings have had only one test against measurement (Sakano et al., arXiv:1205.3005)."}, "notes": ["The bands, and so the gap, were made self-consistent with spin–orbit coupling, with no atom moved.", "Coordinates of k are in the reciprocal axes of the conventional cell.", "The remaining notes are on the crystal's structure and ground state.", "The gap in r²SCAN is typically 20 to 30% too narrow, by our tests."], "values": {"r²SCAN_gap_without_the_coupling_eV": 3.13, "r²SCAN_gap_with_the_coupling_eV": 3.13, "valence_top_at": "zone-boundary point k = (0.5, 0, 0.5)", "conduction_bottom_at": "Γ", "valence_spin_splitting_meV": 0, "valence_spin_splitting_coefficient_α_eV_Å": "under 0.05", "conduction_spin_splitting_meV": 0, "conduction_spin_splitting_coefficient_α_eV_Å": "under 0.05"}, "structure": {"cell": {"a": 4.828, "c": 7.043}, "sites": [["Cd", "2a", 0, 0, 0], ["Ga", "2b", 0, 0, 0.5], ["B", "2c", 0, 0.5, 0.25], ["O", "8g", 0.1482, 0.2894, 0.3633]], "relaxed_in": "r²SCAN", "starting_structure": "a calculated one, made by putting other elements into a structure from the Materials Project or the Crystallography Open Database and relaxing it with the learned potential PET-OMat"}, "ground_state": {"method": "r²SCAN", "program": "dft", "energy_above_hull_meV_per_atom": 9, "magnetic_order": "none"}, "notes_on_the_results": {"notes": ["Without the coupling, neither edge is a threefold level that lies clear of the other bands, so no split-off energy is given.", "Spins at the valence edge: the band's two branches lie within 1 meV of each other. Near the zone-boundary point k = (0.5, 0, 0.5) they have no splitting that is linear in k, or one with a coefficient under 0.05 eV Å. The fit gives about 0.030, which is too small to be resolved here.", "Spins at the conduction edge: the band's two branches lie within 1 meV of each other. Near Γ they have no splitting that is linear in k, or one with a coefficient under 0.05 eV Å. The fit gives about 0.005, which is too small to be resolved here."]}, "run_times": {"this_property": ["r²SCAN+SOC single point with band energies (7 atoms, 5×5×5 k-mesh, with a search for the band edges over many further k-points): 10 s on 16 vCPUs (Intel Xeon)."]}}